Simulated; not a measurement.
{"formula": "Mg3CuAl3Si2", "space_group": "P-62m", "property": "Bader charges", "method": {"name": "r²SCAN, with Bader's analysis of the density", "program": "our DFT code", "known_error": "In our tests on over 100 crystals, our DFT code's and VASP's mean charges of an element differed by 0.01 e in the median, and by about 0.3 e at most, in perchlorates, where our DFT code's match a calculation with all the electrons."}, "notes": ["A Bader charge is not an oxidation state: in a salt it's usually smaller, and in an alloy it also counts how the atoms share the space.", "Our own script averages the atoms' charges, and gives any maximum of the density on a bond between two like atoms of a non-metal or metalloid to those atoms.", "Electrons between the atoms, as in an electride, count as an atom's unless the density has a maximum there."], "values": {"mean_charges_e": {"Mg": 1.61, "Cu": -2.9, "Al": 1.23, "Si": -2.81}, "mean_basin_volumes_Å3": {"Mg": 6.1, "Cu": 29.0, "Al": 11.2, "Si": 35.1}}, "structure": {"cell": {"a": 6.608, "c": 3.998}, "sites": [["Mg", "3f", 0.4044, 0, 0], ["Cu", "1a", 0, 0, 0], ["Al", "3g", 0.757, 0, 0.5], ["Si", "2d", "1/3", "2/3", 0.5]], "relaxed_in": "r²SCAN", "starting_structure": "a calculated one from the Alexandria database"}, "ground_state": {"method": "r²SCAN", "program": "our DFT code", "energy_above_hull_meV_per_atom": 36, "magnetic_order": "none"}, "run_times": {"this_property": ["Our DFT code, r²SCAN single point with Bader charges (9 atoms, 768 k-points): 24 s on 4 vCPUs (AMD EPYC)."]}}